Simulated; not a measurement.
{"property": "migration barrier of a dopant or an impurity", "host": "TiSi2", "host_structure": "C54", "guest": "B", "defect": "B on a site of Si, paired with a vacancy of Si", "definition": "The highest point of the lowest path that was found on which the guest can travel without end in at least one direction, counted from the defect's lowest form (a form is a relaxed local minimum). As for diffusion in equilibrium, the path needn't pass through that form, though a guest that starts there has to get out of it first. Only paths on which the vacancy stays within 4.7 Å of the guest's site count, so the path has any way that the vacancy needs round the guest as well as their exchange. At most one host atom may be on a site of another element, and it has to stay near the guest. It leaves out the energy to form the vacancy.", "method": "Plane-wave PAW DFT in our DFT code, on the host's r²SCAN lattice, with the supercell fixed and all atoms free. Forms were relaxed from many starts and joined by climbing-image elastic bands, in r²SCAN at 420 eV, in 96 sites with 2×2×2 k-points. In all it took 66 relaxations and 105 bands in r²SCAN. r²SCAN's barrier is from single points on the deciding structures, at 520 eV with 4×4×4 k-points. It has no spin polarisation. There is no zero-point, thermal, spin–orbit or added dispersion term.", "known_errors": "r²SCAN missed 10 measured activation energies of solutes in Cu and Al by 0.23 eV on average (at worst 0.56 too low). No other host was checked. The search can miss a lower form or path. A second one, with other random starts and twice the effort, moved 3 of 97 barriers by over 0.1 eV. VASP, on the same structures, came within 0.02 eV of 18 r²SCAN barriers of closed-shell defects in hosts with a gap, on average, and 0.11 at worst.", "migration_barrier_eV": {"r2SCAN": 0.91}, "r2SCAN_barrier_is_for_travel": "along [1 1 0]", "directions": {"about": "These are r²SCAN's as relaxed, and those by extent count from form A. Directions and planes are in the conventional cell, and stand for their equivalents, which together may span more dimensions than one path does. All but the lowest had a lighter search, and so are upper bounds.", "r2SCAN_barriers_by_extent_of_travel_eV": {"along [1 1 0]": 0.94, "in all three dimensions": 1.02}}, "path": {"about": "Structures and energies here are r²SCAN's as relaxed, before the final single points, and energies count from form A. A letter stands for all of a form's copies by symmetry, and a hop may be taken either way. Up to five of the lowest forms are listed, with those on the path. Other atoms than those named may lie well off their sites.", "forms": {"A": {"r2SCAN_energy_eV": 0.0, "is": "B between the sites, which leaves two sites empty, 2.8 Å apart. Nearest to the guest are 2 Si at 2.07 Å and 3 Ti at 2.42 to 2.46 Å."}, "B": {"r2SCAN_energy_eV": 0.04, "is": "B between the sites, which leaves two sites empty, 2.5 Å apart. Nearest to the guest are 3 Si at 2.00 to 2.13 Å and 2 Ti at 2.42 to 2.48 Å."}, "C": {"r2SCAN_energy_eV": 0.3, "is": "B between the sites, which leaves two sites empty, 3.2 Å apart. Nearest to the guest are 2 Si at 2.00 to 2.02 Å and 3 Ti at 2.35 to 2.46 Å."}, "D": {"r2SCAN_energy_eV": 0.45, "is": "B between the sites, which leaves two sites empty, 4.7 Å apart. Nearest to the guest are 3 Si at 2.03 to 2.06 Å and 2 Ti at 2.45 to 2.48 Å."}, "E": {"r2SCAN_energy_eV": 0.54, "is": "B between the sites, which leaves two sites empty, 4.2 Å apart. Nearest to the guest are 3 Si at 2.00 to 2.12 Å and 3 Ti at 2.41 to 2.50 Å."}, "F": {"r2SCAN_energy_eV": 0.59, "is": "B on a site of Si, with a site of Si empty 3.2 Å from its own. Nearest to the guest are 2 Si at 2.10 to 2.26 Å, 3 Ti at 2.45 to 2.61 Å and 1 Si at 2.55 Å."}, "G": {"r2SCAN_energy_eV": 0.68, "is": "B on a site of Si, with a site of Si empty 3.2 Å from its own. Nearest to the guest are 3 Si at 2.24 to 2.34 Å, 4 Ti at 2.46 to 2.74 Å and 1 Si at 2.77 Å."}}, "hops": [{"hop": 1, "between": ["B", "C"], "largest_moves": "Si by 2.7 Å and B by 2.3 Å", "r2SCAN_energies_along_it_eV": [0.04, 0.25, 0.55, 0.84, 0.94, 0.86, 0.8, 0.66, 0.48, 0.3], "is_the_highest": true}, {"hop": 2, "between": ["G", "C"], "largest_moves": "B by 2.0 Å", "r2SCAN_energies_along_it_eV": [0.68, 0.73, 0.69, 0.58, 0.41, 0.3]}, {"hop": 3, "between": ["F", "G"], "largest_moves": "Si by 1.0 Å", "r2SCAN_energies_along_it_eV": [0.59, 0.62, 0.68, 0.69, 0.68]}, {"hop": 4, "between": ["B", "F"], "largest_moves": "Si by 1.7 Å and B by 1.1 Å", "r2SCAN_energies_along_it_eV": [0.04, 0.2, 0.58, 0.8, 0.69, 0.59]}], "a_sequence_of_hops_that_repeats": [1, 2, 3, 4], "at_the_highest_saddle": "Nearest to the guest are 2 Si at 2.21 to 2.33 Å, 5 Ti at 2.46 to 2.74 Å and 2 Si at 2.66 to 2.68 Å.", "r2SCAN_top_of_the_lowest_path_found_that_passes_through_A_as_relaxed_eV": 0.96}, "r2SCAN_as_relaxed_by_sites_in_the_supercell_eV": {"96": 0.94}, "structures": {"about": "The cells are the host's r²SCAN ones. The atoms are those within 4.5 Å of the guest, in Å from it, as r²SCAN relaxed them. The saddle needn't lie beside the lowest form.", "space_group": "Fddd (70)", "conventional_cell_ang": [[4.78, 0.0, 0.0], [0.0, 8.231, 0.0], [0.0, 0.0, 8.519]], "supercell_ang": [[0.0, 8.231, -8.519], [0.0, -8.231, -8.519], [-9.56, 8.231, 0.0]], "lowest_form": ["B 0.00 0.00 0.00", "Si 0.01 -1.38 1.54", "Si -0.01 1.38 1.54", "Ti 1.20 2.02 -0.58", "Ti -1.20 -2.02 -0.58", "Ti 0.00 0.00 -2.46", "Ti -2.35 0.02 1.50", "Ti 2.36 -0.02 1.50", "Si 1.20 -3.37 -0.60", "Si -1.20 3.37 -0.60", "Si 3.56 0.68 -0.61", "Si -3.56 -0.68 -0.61", "Si -2.39 -1.32 -2.70", "Si 2.39 1.32 -2.70", "Si -0.02 2.74 -2.69", "Si 0.02 -2.74 -2.69", "Si -2.40 1.34 -2.75", "Si 2.40 -1.34 -2.75", "Si 1.18 0.71 3.64", "Si -1.19 -0.71 3.64", "Si 2.37 -2.74 1.50", "Si -2.37 2.74 1.50", "Si -2.38 -2.76 1.53", "Si 2.38 2.76 1.53", "Ti 3.61 -2.07 -0.61", "Ti -3.61 2.07 -0.61", "Ti -1.19 2.06 3.67", "Ti 1.19 -2.06 3.67", "Ti -0.01 -4.11 1.52", "Ti 0.00 4.11 1.52"], "highest_saddle": ["B 0.00 0.00 0.00", "Si 0.99 0.51 1.91", "Si -0.14 2.32 -0.17", "Ti -1.31 -0.77 1.94", "Ti 2.25 1.25 -0.14", "Ti 1.12 -0.74 -2.20", "Si -1.32 -0.81 -2.16", "Si 2.24 -1.48 -0.09", "Ti -0.17 -2.70 -0.17", "Ti -2.48 1.17 -0.17", "Si -2.59 -1.56 -0.12", "Si 1.07 -2.14 2.00", "Si -1.35 2.00 2.00", "Si 1.06 2.00 -2.28", "Ti 1.04 3.31 1.99", "Ti 3.45 -0.80 2.00", "Si 3.48 0.56 -2.26", "Si -3.71 0.55 1.98", "Ti -1.32 3.35 -2.26", "Si -1.31 -3.55 1.99", "Si 1.01 -3.52 -2.26", "Ti -0.14 1.27 4.12", "Si -0.14 -1.50 4.11", "Si 3.44 1.98 1.99", "Ti -3.81 -0.78 -2.26"]}, "warnings_in_any_run_including_those_set_aside": {"cutoff_below_recommended": "The cutoff of 420 eV is below the recommended 500 eV.", "neb_end_point": "The first end point is at least 0.705 eV higher than another geometry on the same side of the energy maximum, so the barrier from this end point is underestimated."}, "run_times": ["a stretch of the search, which is many r²SCAN relaxations and elastic bands, in our DFT code, 7 runs (95 atoms): 2,008 to 6,631 s each on 16 vCPUs (AMD EPYC).", "r²SCAN single point, at the higher cutoff and on the finer mesh, in our DFT code, 8 runs (95 atoms): 122 to 208 s each on 16 vCPUs (AMD EPYC)."]}